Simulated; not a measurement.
{"formula": "Sr2Ca2Pd15", "space_group": "R-3m", "property": "Bader charges", "method": {"name": "r²SCAN, with Bader's analysis of the density", "program": "our DFT code", "known_error": "In our tests on over 100 crystals, our DFT code's and VASP's mean charges of an element differed by 0.01 e in the median, and by about 0.3 e at most, in perchlorates, where our DFT code's match a calculation with all the electrons."}, "notes": ["A Bader charge is not an oxidation state: in a salt it's usually smaller, and in an alloy it also counts how the atoms share the space.", "Our own script averages the atoms' charges, and gives any maximum of the density on a bond between two like atoms of a non-metal or metalloid to those atoms.", "Electrons between the atoms, as in an electride, count as an atom's unless the density has a maximum there."], "structure": {"cell": {"a": 9.306, "c": 13.779}, "sites": [["Sr", "6c", 0, 0, 0.3563], ["Ca", "6c", 0, 0, 0.1059], ["Pd", "9d", 0.5, 0, 0.5], ["Pd", "18f", 0.3036, 0, 0], ["Pd", "18h", 0.1644, 0.8356, 0.4885]], "relaxed_in": "r²SCAN", "starting_structure": "a calculated one from the Alexandria database"}, "values": {"mean_charges_e": {"Sr": 1.42, "Ca": 1.34, "Pd": -0.37}, "mean_basin_volumes_Å3": {"Sr": 18.2, "Ca": 12.3, "Pd": 18.9}}, "ground_state": {"method": "r²SCAN", "program": "our DFT code", "energy_above_hull_meV_per_atom": 44, "magnetic_order": "none"}, "run_times": {"this_property": ["Our DFT code, r²SCAN single point with Bader charges (19 atoms, 7×7×7 k-mesh): 37 s on 16 vCPUs (Intel Xeon)."]}}